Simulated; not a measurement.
{"formula": "Ba2Sr2In", "space_group": "I4/mmm", "property": "Bader charges", "method": {"name": "r²SCAN, with Bader's analysis of the density", "program": "our DFT code", "known_error": "In our tests on over 100 crystals, our DFT code's and VASP's mean charges of an element differed by 0.01 e in the median, and by about 0.3 e at most, in perchlorates, where our DFT code's match a calculation with all the electrons."}, "notes": ["A Bader charge is not an oxidation state: in a salt it's usually smaller, and in an alloy it also counts how the atoms share the space.", "Our own script averages the atoms' charges, and gives any maximum of the density on a bond between two like atoms of a non-metal or metalloid to those atoms."], "caution": "Some of these results are doubtful; see the notes after them.", "values": {"mean_charges_e": null}, "structure": {"cell": {"a": 4.305, "c": 28.165}, "sites": [["Ba", "4e", 0, 0, 0.4287], ["Sr", "4e", 0, 0, 0.1955], ["In", "2a", 0, 0, 0]], "relaxed_in": "r²SCAN", "starting_structure": "a calculated one from the Alexandria database"}, "ground_state": {"method": "r²SCAN", "program": "our DFT code", "energy_above_hull_meV_per_atom": 48, "magnetic_order": "ferromagnetic", "kind_of_order_is_decided_in_this_method": false}, "notes_on_the_results": {"notes": ["A run for this analysis departs from the ground state's: a moment differs by 0.27 μB. So one of the two isn't converged, or they are in different states. For that reason its figures, which follow, don't count as the crystal's values.", "Bader charges, in e, as each element's mean: Ba +0.93, Sr −0.12 and In −1.64.", "The atoms' regions have mean volumes, in Å³, of: Ba 39.1, Sr 63.4 and In 56.0.", "The remaining notes are on the crystal's structure and ground state.", "The magnetic order is undecided, since a rougher run with opposed spins, which are slight within the atomic spheres, ended near or below parallel spins and wasn't followed up. DFT often gives a metal weak moments that the real one lacks, so this one's may not be real."]}, "run_times": {"this_property": ["Our DFT code, r²SCAN single point with Bader charges, 2 runs (5 atoms, 400 k-points, spin-polarised): 3.3 to 3.9 min each on 4 vCPUs (Intel Xeon)."]}}